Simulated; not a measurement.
{"property": "hyperfine couplings of a paramagnetic defect, as ESR and ENDOR would see them", "host": "polar orthorhombic HfO₂", "formula": "HfO2", "defect": "Mg on a site of Hf next to Y on a site of Hf", "symbol": "Mg_Hf–Y_Hf", "charge": 0, "spin_S": "1/2", "method": "Every coupling is calculated by DFT, and not measured, in the plane-wave PAW program VASP 6.6.1 (a patched build), with the tensors as in Szász, Hornos, Marsman and Gali (Phys. Rev. B 88, 075202). Each is under its method's name: the screened hybrid HSE06; DD-PBE0, an unscreened hybrid with a share of 1/ε∞ = 0.212 of exact exchange (with ε∞ from r²SCAN in our DFT code); the meta-GGA r²SCAN; or the GGA PBEsol. With less exact exchange a trapped carrier tends to spread further. The cell has 144 sites, on r²SCAN's lattice from our DFT code, with the Γ point alone, a cutoff of 405 eV and the PAW files Hf_sv, Mg_pv, O and Y_sv. The starting structure and the spin came from an earlier search over sites, shapes and spins, in r²SCAN and HSE06 in our DFT code. HSE06 relaxed it at that spin, aiming at forces under 0.05 eV/Å. Each method was then made self-consistent at that one structure and spin, from HSE06's orbitals. The contact term includes VASP's perturbative term for the core's polarisation at O, which VASP finds with a GGA's potential in every method. It leaves out the frozen core's polarisation at Hf, Mg and Y. No quadrupole coupling is given for Hf, as the field gradient there depends too much on the PAW file or on spin–orbit coupling. The calculation is scalar-relativistic, with no spin–orbit coupling, and so has no g shift and no orbital term. It has no vibrations either. Nuclear spins, moments and abundances are from EasySpin's table, after Stone (IAEA INDC(NDS)-0658 and 0650).", "lab_check": "For nuclei other than transition-metal guests' own, the method passed its check against 73 measured couplings of 45 centres: HSE06's median error in a coupling's size was 7%, with 65 within 30%. DD-PBE0's was 7%, r²SCAN's 10% and PBEsol's 19%. HSE06's median error in 16 measured quadrupole couplings' sizes was 8%, and 58 of 71 centres had the point group of their source's model. Signs weren't checked, and many of the measured values were read from abstracts or from others' tables. Another 8 measured centres have no finished calculation.", "known_error": "In tests in HSE06 on a few centres, the largest coupling of the atom with the most spin changed by up to 7% in a cell twice as large (5 centres, in SiC, AlN, Si₃N₄ and HfO₂), by up to 3% with a higher cutoff and finer grids (9 centres), and by under 1% when relaxed further (10). In the first two of those tests, weaker couplings changed by up to 11% and 6%. All of those were at the Γ point. For five more centres in smaller cells of InGaZnO₄, In₂O₃ and ZnO, three of them at a mean-value point, the higher cutoff and finer grids changed none by over 4%. In narrower gaps the spin reaches further, and the errors are larger: for Se⁺ in Si, in PBEsol, 512 sites on a mesh changed the nearest Si's coupling by about 20%, and a weaker one by over a factor of two. Each PAW file was tested on a few small radicals or free ions, against all-electron X2C in PySCF in the same functional, with the coupling's operator by our own code. Each isotope below has VASP's error in a for the worst test with s-like spin, and for the worst with pure p or d spin, whose a comes from polarisation alone, where there was such a test. Those errors are percentages of the all-electron HSE06 value, and a positive one lies on the side away from zero. With p or d spin, much of r²SCAN's and PBEsol's difference from HSE06 in a is this error in the core's treatment, so b and the atoms' spins compare the functionals more fairly. The field gradients weren't tested in that way. Quadrupole couplings of B, Zn, Ga, Ge and In may be somewhat off. Searching 61 defects again, with three times the random moves, found a lower state at 7 of their 183 stable charges (4%).", "definitions": "Couplings are for H = S·A·I, with the state's whole spin S, and include the sign of the isotope's magnetic moment. The isotropic part a is the contact term. The axial part b is half of the dipolar principal value of largest size, so an axial tensor has a + 2b along its axis and a − b across it. At g = 2, 28.0 MHz splits a line by 1 mT. Vzz is the electric field gradient's principal value of largest size, and η is |Vxx − Vyy|/|Vzz|. In the methods other than HSE06, b and Vzz are from the principal values whose axes lie nearest to HSE06's. An atom's spin is the net spin, in electrons, of all the space that is nearer to it than to any other atom, so a vacancy's is shared among its neighbours. The parts by angular momentum are those within its PAW sphere, which misses much of a diffuse orbital and can take in some of a neighbour's. Places are in Å from the defect's middle. They and the axes are in the Cartesian frame of the primitive cell below. A small v is a vacancy.", "notes": ["In the search for starts this host's cell held electrons even around isovalent Zr, so a weakly held electron may be partly the host's own."], "structure_in_HSE06": {"in_words": "One Mg lies 0.35 Å from a 7-fold site of Hf, with 7 O at 1.98 to 2.45 Å. One Y lies on a 7-fold site of Hf, with 7 O at 2.13 to 2.99 Å. Those two atoms are 4.03 Å apart. Of the host's other atoms, these have drawn together: O–O from 2.72 to 1.47 Å.", "atoms_as_element_x_y_z_spin": ["Mg 1.34 -1.51 -0.03 0.00", "Y -1.34 1.51 0.03 0.00", "O -0.04 -2.17 1.23 0.01", "O 1.38 0.28 -0.90 0.00", "O 2.50 -2.56 -1.37 0.00", "O 2.62 -2.53 1.25 0.01", "O -2.08 -0.31 -0.82 0.00", "O -2.72 2.59 1.26 0.00", "O -0.24 -2.23 -1.37 0.00", "O -0.09 2.79 -1.34 0.00", "O -0.54 0.46 1.87 0.06", "O 2.83 0.04 -0.87 0.00", "O -0.01 2.97 1.26 0.00", "O -2.89 2.58 -1.35 0.00", "O 2.01 -0.06 1.84 0.80"]}, "spin_on_all_atoms_by_element": {"HSE06": {"Hf": -0.03, "Mg": 0.0, "O": 1.03, "Y": 0.0}, "DD-PBE0": {"Hf": -0.03, "Mg": 0.0, "O": 1.03, "Y": 0.0}, "r²SCAN": {"Hf": -0.03, "Mg": 0.0, "O": 1.03, "Y": 0.0}, "PBEsol": {"Hf": -0.03, "Mg": 0.0, "O": 1.03, "Y": 0.0}}, "isotopes": {"²⁵Mg": {"I": "5/2", "γ/2π_MHz/T": -2.608, "Q_barn": 0.199, "natural_abundance_percent": 10.0, "tests_on_radicals": {"with s-like spin": {"all_electron_a_in_HSE06_MHz": -177, "VASP's_error_percent": {"HSE06": 0, "r²SCAN": -6, "PBEsol": 0}}, "VASP's_error_in_b_in_HSE06_percent": 1}}, "⁸⁹Y": {"I": "1/2", "γ/2π_MHz/T": -2.095, "natural_abundance_percent": 100.0, "tests_on_radicals": {"with pure d spin": "none", "with s-like spin": {"all_electron_a_in_HSE06_MHz": -782, "VASP's_error_percent": {"HSE06": 3, "r²SCAN": 4, "PBEsol": 3}}, "VASP's_error_in_b_in_HSE06_percent": 8}}, "¹⁷O": {"I": "5/2", "γ/2π_MHz/T": -5.774, "Q_barn": -0.0256, "natural_abundance_percent": 0.038, "tests_on_radicals": {"with s-like spin": {"all_electron_a_in_HSE06_MHz": -275, "VASP's_error_percent": {"HSE06": 3, "r²SCAN": 15, "PBEsol": 6}}, "with pure p spin": {"all_electron_a_in_HSE06_MHz": -58.8, "VASP's_error_percent": {"HSE06": 5, "r²SCAN": 69, "PBEsol": 19}}, "VASP's_error_in_b_in_HSE06_percent": 2}}, "¹⁷⁷Hf": {"I": "7/2", "γ/2π_MHz/T": 1.728, "Q_barn": 3.37, "natural_abundance_percent": 18.6, "tests_on_radicals": {"with pure d spin": "none", "with s-like spin": {"all_electron_a_in_HSE06_MHz": 511, "VASP's_error_percent": {"HSE06": 10, "r²SCAN": 10, "PBEsol": 12}}, "VASP's_error_in_b_in_HSE06_percent": -7}}}, "about_the_shells": "No symmetry was imposed on the runs. The approximate point group has those of the crystal's operations that keep the nearby atoms within 0.07 Å (0.2 Å in a flexible network, if its bonds match), and the main spins and their couplings within 15%, in HSE06 or on a mesh if one was run. Spins and tensors are averaged over it, since the supercell and its k-point often have less symmetry than the defect. Where they split like nuclei by more than that, the group found is too low. A shell is the nuclei of one element that lie about as far from the defect's middle and whose principal values match within about 5% of the largest, by symmetry or by chance. Its values are their mean, and its place, neighbours and axis are those of one of them. Only the defect's own atoms, those with the most spin and the most strongly coupled are given, and none that lies nearly as close to the defect's image in the next cell. The values are for one frozen structure, whose spin can be gathered on fewer atoms than ESR finds. A real centre that hops or tunnels between like distortions shows their average, and one on another of the host's sites may differ.", "approximate_point_group": "C1", "shells": [{"nucleus": "²⁵Mg", "count": 1, "role": "the defect's own", "place_Å": "1.34 -1.51 -0.03", "from_the_nearest_atom_with_the_most_spin_Å": 2.45, "neighbours": "7 O at 1.98 to 2.45 Å", "spin_on_each_atom": {"HSE06": -0.001, "DD-PBE0": -0.001, "r²SCAN": -0.001, "PBEsol": -0.001}, "isotropic_a_MHz": {"HSE06": 0.82, "DD-PBE0": 0.82, "r²SCAN": 0.8, "PBEsol": 0.79}, "axial_b_MHz": {"HSE06": -0.24, "DD-PBE0": -0.23, "r²SCAN": -0.21, "PBEsol": -0.18}, "principal_values_in_HSE06_MHz": [1.08, 1.05, 0.35], "axis_of_b_in_HSE06": "0.25 0.57 0.78", "quadrupole_coupling_eQVzz/h_MHz": {"HSE06": 9.63, "DD-PBE0": 9.51, "r²SCAN": 9.71, "PBEsol": 8.56}, "η_in_HSE06": 0.66}, {"nucleus": "⁸⁹Y", "count": 1, "role": "the defect's own", "place_Å": "-1.34 1.51 0.03", "from_the_nearest_atom_with_the_most_spin_Å": 4.12, "neighbours": "7 O at 2.13 to 2.99 Å", "spin_on_each_atom": {"HSE06": 0.0, "DD-PBE0": 0.0, "r²SCAN": 0.001, "PBEsol": 0.001}, "spin_in_its_sphere_in_HSE06": {"p": 0.001}, "isotropic_a_MHz": {"HSE06": 0.15, "DD-PBE0": 0.2, "r²SCAN": 0.4, "PBEsol": 0.76}, "axial_b_MHz": {"HSE06": -0.18, "DD-PBE0": -0.2, "r²SCAN": -0.27, "PBEsol": -0.39}, "principal_values_in_HSE06_MHz": [0.37, 0.3, -0.21], "axis_of_b_in_HSE06": "0.14 -0.12 0.98"}, {"nucleus": "¹⁷O", "count": 1, "role": "the one with the most spin in HSE06", "place_Å": "2.01 -0.06 1.84", "neighbours": "2 Hf at 2.11 to 2.16 Å and 1 Mg at 2.45 Å", "spin_on_each_atom": {"HSE06": 0.796, "DD-PBE0": 0.776, "r²SCAN": 0.716, "PBEsol": 0.586}, "spin_in_its_sphere_in_HSE06": {"s": 0.011, "p": 0.648}, "isotropic_a_MHz": {"HSE06": -45.1, "DD-PBE0": -41.8, "r²SCAN": -86.9, "PBEsol": -23.2}, "core's_part_of_a_in_HSE06_MHz": 103, "axial_b_MHz": {"HSE06": -120, "DD-PBE0": -118, "r²SCAN": -110, "PBEsol": -87.8}, "principal_values_in_HSE06_MHz": [-286, 76.1, 74.6], "axis_of_b_in_HSE06": "0.82 0.54 -0.18", "quadrupole_coupling_eQVzz/h_MHz": {"HSE06": -13.7, "DD-PBE0": -13.4, "r²SCAN": -12.2, "PBEsol": -9.35}, "η_in_HSE06": 0.15}, {"nucleus": "¹⁷O", "count": 1, "place_Å": "4.41 0.50 1.72", "from_the_nearest_atom_with_the_most_spin_Å": 2.46, "neighbours": "3 Hf at 2.05 to 2.25 Å", "spin_on_each_atom": {"HSE06": 0.127, "DD-PBE0": 0.136, "r²SCAN": 0.154, "PBEsol": 0.182}, "spin_in_its_sphere_in_HSE06": {"s": 0.004, "p": 0.114}, "isotropic_a_MHz": {"HSE06": -25.3, "DD-PBE0": -23.8, "r²SCAN": -31.5, "PBEsol": -16.9}, "core's_part_of_a_in_HSE06_MHz": 18.6, "axial_b_MHz": {"HSE06": -21.9, "DD-PBE0": -23.2, "r²SCAN": -25.8, "PBEsol": -28.6}, "principal_values_in_HSE06_MHz": [-69.0, -3.64, -3.18], "axis_of_b_in_HSE06": "1.00 -0.03 -0.08", "quadrupole_coupling_eQVzz/h_MHz": {"HSE06": 2.26, "DD-PBE0": 2.25, "r²SCAN": 2.16, "PBEsol": 2.13}, "η_in_HSE06": 0.88}, {"nucleus": "¹⁷O", "count": 1, "place_Å": "-0.54 0.46 1.87", "from_the_nearest_atom_with_the_most_spin_Å": 2.6, "neighbours": "2 Hf at 2.03 to 2.05 Å and 1 Y at 2.27 Å", "spin_on_each_atom": {"HSE06": 0.059, "DD-PBE0": 0.064, "r²SCAN": 0.08, "PBEsol": 0.101}, "spin_in_its_sphere_in_HSE06": {"s": 0.002, "p": 0.053}, "isotropic_a_MHz": {"HSE06": -9.81, "DD-PBE0": -9.26, "r²SCAN": -13.7, "PBEsol": -7.1}, "core's_part_of_a_in_HSE06_MHz": 8.72, "axial_b_MHz": {"HSE06": -10.5, "DD-PBE0": -11.2, "r²SCAN": -13.5, "PBEsol": -15.8}, "principal_values_in_HSE06_MHz": [-30.8, 0.79, 0.55], "axis_of_b_in_HSE06": "0.89 -0.46 -0.06", "quadrupole_coupling_eQVzz/h_MHz": {"HSE06": -0.66, "DD-PBE0": -0.7, "r²SCAN": -0.92, "PBEsol": -1.23}, "η_in_HSE06": 0.91}, {"nucleus": "¹⁷⁷Hf", "count": 1, "place_Å": "1.00 1.65 2.54", "from_the_nearest_atom_with_the_most_spin_Å": 2.11, "neighbours": "7 O at 2.05 to 2.24 Å", "spin_on_each_atom": {"HSE06": -0.013, "DD-PBE0": -0.013, "r²SCAN": -0.014, "PBEsol": -0.012}, "spin_in_its_sphere_in_HSE06": {"s": -0.001, "p": -0.001, "d": -0.014}, "isotropic_a_MHz": {"HSE06": -20.2, "DD-PBE0": -19.4, "r²SCAN": -19.7, "PBEsol": -14.9}, "axial_b_MHz": {"HSE06": -0.74, "DD-PBE0": -0.7, "r²SCAN": -0.69, "PBEsol": -0.49}, "principal_values_in_HSE06_MHz": [-21.6, -19.7, -19.2], "axis_of_b_in_HSE06": "-0.58 0.77 0.27"}, {"nucleus": "¹⁷⁷Hf", "count": 1, "place_Å": "3.69 -1.24 2.52", "from_the_nearest_atom_with_the_most_spin_Å": 2.16, "neighbours": "7 O at 2.05 to 2.21 Å", "spin_on_each_atom": {"HSE06": -0.014, "DD-PBE0": -0.014, "r²SCAN": -0.014, "PBEsol": -0.011}, "spin_in_its_sphere_in_HSE06": {"s": -0.001, "p": -0.001, "d": -0.015}, "isotropic_a_MHz": {"HSE06": -18.3, "DD-PBE0": -17.7, "r²SCAN": -17.8, "PBEsol": -14.2}, "axial_b_MHz": {"HSE06": 0.51, "DD-PBE0": 0.51, "r²SCAN": 0.52, "PBEsol": 0.66}, "principal_values_in_HSE06_MHz": [-19.0, -18.5, -17.2], "axis_of_b_in_HSE06": "0.37 0.40 0.84"}, {"nucleus": "¹⁷⁷Hf", "count": 1, "place_Å": "6.26 1.53 2.48", "from_the_nearest_atom_with_the_most_spin_Å": 4.58, "neighbours": "7 O at 2.02 to 2.26 Å", "spin_on_each_atom": {"HSE06": 0.002, "DD-PBE0": 0.002, "r²SCAN": 0.001, "PBEsol": 0.001}, "spin_in_its_sphere_in_HSE06": {"p": 0.001}, "isotropic_a_MHz": {"HSE06": 4.31, "DD-PBE0": 4.34, "r²SCAN": 4.01, "PBEsol": 2.52}, "axial_b_MHz": {"HSE06": 1.53, "DD-PBE0": 1.63, "r²SCAN": 1.77, "PBEsol": 2.03}, "principal_values_in_HSE06_MHz": [7.36, 2.82, 2.74], "axis_of_b_in_HSE06": "0.79 0.42 0.45"}], "agreement_between_methods": {"about": "Each is against HSE06. The overlap is 1 − Σ|s − s′|/Σ(|s| + |s′|) over all atoms, and is 1 where their spins are the same. The counts and the mean are over the shells above that have a principal value of 5 MHz or more in HSE06, and the mean is of the changes' sizes, in the principal value whose axis lies nearest to that of HSE06's largest. DD-PBE0 has nearly HSE06's share of exact exchange in this host, so their agreement is little test.", "DD-PBE0": {"overlap_of_the_atoms'_spins": 0.98, "shells_with_the_same_sign_of_a": "6 of 6", "same_strongest_shell": true, "mean_change_in_the_largest_principal_value_percent": 3}, "r²SCAN": {"overlap_of_the_atoms'_spins": 0.92, "shells_with_the_same_sign_of_a": "6 of 6", "same_strongest_shell": true, "mean_change_in_the_largest_principal_value_percent": 11}, "PBEsol": {"overlap_of_the_atoms'_spins": 0.8, "shells_with_the_same_sign_of_a": "6 of 6", "same_strongest_shell": true, "mean_change_in_the_largest_principal_value_percent": 20}}, "host_crystal": {"space_group": "Pca2_1", "primitive_cell_Å": ["0.0000 5.0301 0.0000", "0.0000 0.0000 5.0588", "5.2461 0.0000 0.0000"], "supercell_matrix": [[-2, 1, -1], [1, -2, -1], [-1, -2, 1]], "nearest_image_Å": 12.4}, "run_times": ["a rough start in PBEsol or PBEsol+U, an HSE06 relaxation, and the couplings in HSE06 and then in the three other methods, in VASP (144 atoms): 14,513 s on 16 vCPUs (Intel Xeon)."]}